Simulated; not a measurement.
{"material": "Au₃Zn on GaN(10-10)", "family": "contacts to nitride semiconductors", "design": {"semiconductor": "GaN", "face": "(10-10)", "contact": "Au3Zn"}, "name": "Au₃Zn on GaN(10-10)", "semiconductor": "GaN", "semiconductor_face": "(10-10)", "contact": "Au3Zn", "contact_structure": "relaxed from COD 1510522", "contact_space_group": "Cmce", "spin": "none, so any magnetic order is left out", "terminating_element": null, "segregated_element": null, "method": "Periodic cells of alternating semiconductor and contact, each with two interfaces and its own orientation of the contact, which takes the strain. The learned potential PET-MAD chose each cell's endings and arrangement. Our DFT code then relaxed all but the semiconductor's middle in r²SCAN (PAW, 480 eV). A barrier joins r²SCAN's Fermi level to the bulk's HSE06 band edges through the electrostatic potential in that middle, with spin–orbit coupling in the valence edge. It and the interface energy are means of the cell's two interfaces. The interface energy is against the bulk semiconductor and the strained contact, whose strain energy is the learned potential's, at the chemical potentials given, which are in the middle of any range that is left free, and against the pure element for any added atoms. That with no reservoir has each cell at the potentials that favour it least, of those that the two crystals allow. A relaxation has settled once its forces are under 0.12 eV/Å and the next step promises under 0.03 eV, or once they are under 0.35 eV/Å and two steps have gained under 0.03 eV.", "check_against_measurements": {"summary": "This method failed its comparison with measurements on such contacts. Against published electron barriers of 13 contacts on GaN and AlN, it was 1.16 eV off (root mean square), though studies of n-type and p-type layers differ by more than that among themselves. Within one study, the difference between two contacts was 1.00 eV off, which is worse than the 0.42 eV of predicting none. AlGaN₂, BN, most compounds and interface energies are unchecked. That comparison came before the search was made to favour stoichiometric faces, and a rerun of most of its cases was still worse than predicting none. The calculated gaps of GaN and AlN are 3.15 and 5.61 eV, against a measured 3.43 (Liu et al., MRS Proceedings) and 6.02 (Physical Review B 82, 075208, 2010). So these values are this method's, and aren't known to be a real contact's.", "properties": {}}, "notes": ["with one cell, the barrier is that of the arrangement found, and another search could give a different one", "every interface is clean and at 0 K; the search lets the outer 3 to 4 Å of each crystal mix, which for a reactive metal can take up most or all of the contact, as that may be only 11 Å thick", "the search is short and can miss the lowest arrangement, and the barriers have no image lowering or band bending", "the k-mesh is shifted to leave out the zone's centre, so states at a band's very edge aren't sampled; a negative barrier means that the Fermi level lies in the band, and its size is rough", "VASP supplied the band edges' small steps from the k-mesh to the true extrema, and the spin–orbit shift", "in choosing the cells, any more or less N than a stoichiometric face has was priced at whichever end of the semiconductor's range of chemical potentials favours it least"], "electron_barrier_eV": 1.27, "hole_barrier_eV": 1.88, "hse06_band_gap_eV": 3.15, "interface_energy_J_per_m2": 1.13, "interface_energy_with_no_reservoir_J_per_m2": 1.23, "values_are": "means over the cells", "cells_without_a_result": 0, "barrier_standard_error_eV": 0.27, "barrier_standard_error_is": "from the 0.27 eV by which such a contact's cells usually scatter", "chemical_potentials_against_the_elements_eV": {"Ga": -0.65, "N": -0.65, "Au": -0.1, "Zn": -0.31}, "cells": [{"contact_face": "(111)", "contact_strains_percent": [3.4, -6.3], "area_angstrom2": 66.2, "formula": "Au37Ga64N64Zn15", "electron_barrier_eV": 1.27, "hole_barrier_eV": 1.88, "interface_energy_J_per_m2": 1.13, "rough_electron_barriers_at_the_semiconductors_upper_and_lower_faces_from_the_field_in_its_middle_eV": [1.21, 1.32], "k_mesh": [4, 4, 1], "largest_force_eV_per_angstrom": 0.069, "relaxation_settled": true, "thickest_mixed_layer_angstrom": 0.0, "contact_atoms": 52, "contact_atoms_over_3.6_angstrom_from_the_semiconductors": 36, "structure_from_the_learned_potential": {"lattice_angstrom": [[6.377, 5.194, 0.0], [-6.377, 5.194, 0.0], [2.103, 0.402, 36.176]], "species": ["Zn", "Zn", "Au", "Au", "Au", "Au", "Au", "Au", "Au", "Au", "Au", "Au", "Zn", "Zn", "Zn", "Ga", "Ga", "N", "Ga", "N", "Ga", "N", "N", "N", "N", "Ga", "N", "Ga", "Ga", "Ga", "N", "Ga", "Ga", "Ga", "N", "N", "N", "N", "Ga", "N", "N", "N", "N", "Ga", "Ga", "Ga", "Ga", "Ga", "N", "Ga", "N", "Ga", "N", "Ga", "N", "Ga", "N", "Ga", "N", "Ga", "N", "Ga", "N", "Ga", "N", "Ga", "N", "Ga", "N", "Ga", "N", "Ga", "N", "Ga", "N", "Ga", "N", "Ga", "N", "Ga", "N", "Ga", "N", "Ga", "N", "Ga", "N", "Ga", "N", "Ga", "N", "Ga", "N", "Ga", "N", "Ga", "N", "Ga", "N", "Ga", "N", "Ga", "N", "Ga", "N", "Ga", "N", "Ga", "N", "Ga", "N", "Ga", "Ga", "Ga", "Ga", "N", "N", "N", "N", "N", "N", "Ga", "Ga", "N", "N", "Ga", "Ga", "Ga", "Ga", "N", "N", "N", "Ga", "Ga", "N", "N", "N", "N", "Ga", "Ga", "Ga", "N", "Ga", "Zn", "Zn", "Zn", "Zn", "Au", "Au", "Au", "Au", "Au", "Au", "Au", "Au", "Au", "Au", "Au", "Au", "Au", "Zn", "Zn", "Au", "Au", "Zn", "Zn", "Au", "Au", "Au", "Au", "Au", "Au", "Au", "Au", "Au", "Au", "Zn", "Zn", "Au", "Au"], "cartesian_positions_angstrom": [[-2.627, 5.156, -15.136], [1.227, 2.193, -14.802], [-2.661, 7.816, -14.321], [-0.571, 3.864, -14.088], [0.113, 8.06, -14.034], [-3.342, 2.819, -14.035], [2.356, 5.203, -13.857], [4.843, 5.535, -12.713], [-5.215, 5.352, -12.652], [-2.532, 5.45, -12.501], [1.69, 2.884, -12.298], [0.232, 5.773, -12.243], [-1.597, 2.783, -11.963], [-1.605, 7.893, -11.954], [1.572, 7.963, -11.896], [4.789, 5.175, -10.17], [-4.782, 5.184, -10.103], [-1.587, 8.433, -10.081], [1.553, 5.162, -10.068], [1.596, 3.253, -10.074], [-1.584, 5.167, -10.065], [-1.588, 3.235, -10.066], [1.607, 8.441, -10.021], [3.185, 5.834, -9.254], [-0.009, 0.641, -9.219], [-3.19, 7.8, -9.212], [-3.191, 5.846, -9.202], [0.014, 2.588, -9.207], [3.202, 7.783, -9.177], [-0.006, 7.798, -9.173], [-0.019, 5.849, -9.143], [3.189, 5.184, -7.369], [-0.004, 10.386, -7.356], [-3.192, 5.188, -7.343], [3.19, 3.232, -7.36], [0.002, 3.225, -7.354], [-3.184, 3.23, -7.345], [-0.003, 8.433, -7.341], [-0.004, 5.177, -7.311], [4.776, 5.832, -6.45], [-4.786, 5.832, -6.444], [1.602, 5.832, -6.442], [-1.602, 5.833, -6.429], [1.598, 2.596, -6.437], [-1.597, 7.792, -6.43], [1.595, 7.791, -6.431], [-1.59, 2.594, -6.431], [1.598, 5.194, -4.594], [1.595, 3.238, -4.601], [-1.596, 5.193, -4.588], [-1.594, 3.237, -4.597], [4.782, 5.196, -4.599], [-1.596, 8.434, -4.597], [-4.784, 5.196, -4.596], [1.594, 8.433, -4.598], [0.0, 2.599, -3.682], [0.0, 0.642, -3.682], [-3.188, 2.599, -3.682], [3.188, 5.836, -3.682], [3.188, 2.599, -3.682], [-3.188, 5.836, -3.682], [0.0, 7.792, -3.682], [0.0, 5.836, -3.682], [3.188, 5.196, -1.841], [3.188, 3.239, -1.841], [0.0, 5.196, -1.841], [0.0, 3.239, -1.841], [0.0, 0.002, -1.841], [0.0, 8.433, -1.841], [-3.188, 5.196, -1.841], [-3.188, 3.239, -1.841], [1.594, 2.599, -0.92], [-4.783, 5.836, -0.92], [-1.594, 2.599, -0.92], [4.783, 5.836, -0.92], [-1.594, 7.792, -0.92], [-1.594, 5.836, -0.92], [1.594, 7.792, -0.92], [1.594, 5.836, -0.92], [4.783, 5.196, 0.92], [-1.594, 8.433, 0.92], [1.594, 5.196, 0.92], [1.594, 3.239, 0.92], [-4.783, 5.196, 0.92], [1.594, 8.433, 0.92], [-1.594, 5.196, 0.92], [-1.594, 3.239, 0.92], [3.188, 2.599, 1.841], [-3.188, 5.836, 1.841], [0.0, 2.599, 1.841], [0.0, 0.642, 1.841], [0.0, 7.792, 1.841], [0.0, 5.836, 1.841], [-3.188, 2.599, 1.841], [3.188, 5.836, 1.841], [0.0, 0.002, 3.682], [0.0, 8.433, 3.682], [3.188, 5.196, 3.682], [3.188, 3.239, 3.682], [-3.188, 5.196, 3.682], [-3.188, 3.239, 3.682], [0.0, 5.196, 3.682], [0.0, 3.239, 3.682], [-1.593, 7.794, 4.593], [-1.593, 5.837, 4.597], [1.594, 2.601, 4.59], [-4.784, 5.838, 4.592], [1.596, 7.794, 4.596], [1.594, 5.837, 4.601], [-1.595, 2.601, 4.598], [4.78, 5.838, 4.601], [-4.786, 5.199, 6.422], [-1.587, 5.2, 6.431], [1.597, 5.202, 6.437], [4.777, 5.203, 6.438], [1.595, 3.245, 6.434], [-1.592, 8.439, 6.437], [1.6, 8.436, 6.446], [-1.598, 3.243, 6.451], [-3.19, 5.836, 7.33], [0.0, 0.646, 7.342], [0.006, 2.6, 7.34], [-3.188, 7.795, 7.335], [0.005, 5.836, 7.36], [3.184, 5.839, 7.371], [0.003, 7.79, 7.342], [3.187, 7.79, 7.366], [-3.192, 5.197, 9.154], [0.002, 10.396, 9.174], [3.182, 3.266, 9.18], [0.017, 3.256, 9.197], [0.003, 8.449, 9.191], [0.011, 5.207, 9.205], [3.178, 5.212, 9.219], [-3.19, 3.243, 9.255], [-4.776, 5.847, 10.039], [4.792, 5.845, 10.07], [-1.611, 5.868, 10.023], [-1.565, 2.579, 10.093], [-1.603, 7.805, 10.067], [1.611, 2.593, 10.106], [1.59, 5.84, 10.133], [1.568, 7.78, 10.142], [-4.654, 5.288, 11.89], [-1.738, 5.423, 11.897], [4.922, 5.393, 11.977], [1.512, 5.44, 12.085], [-0.76, 3.129, 12.5], [-1.62, 8.103, 12.584], [2.03, 2.956, 12.593], [1.125, 8.084, 12.666], [3.508, 6.884, 13.534], [0.279, 0.9, 13.81], [-3.187, 4.672, 13.958], [-0.328, 5.555, 14.005], [2.166, 4.874, 14.895], [-1.183, 7.858, 15.298], [-3.914, 7.285, 15.244], [1.631, 7.752, 15.518], [4.851, 5.426, 15.704], [-2.114, 2.77, 15.969], [-5.09, 5.12, 16.042], [-1.987, 5.325, 16.456], [0.339, 3.537, 16.573], [3.456, 3.652, 17.194], [0.408, 6.119, 17.25], [-0.153, 8.878, 17.675], [2.99, 6.24, 17.7], [-4.206, 6.727, 18.102], [-0.577, 1.326, 18.214], [-3.772, 3.859, 18.133], [-1.554, 6.864, 18.955], [1.599, 4.191, 19.219], [-1.162, 3.916, 19.061], [4.353, 4.467, 19.717], [1.244, 7.054, 19.819], [0.658, 9.718, 20.066], [3.856, 7.092, 20.195], [0.821, 1.802, 20.745], [-3.2, 5.329, 20.594]]}, "structure_relaxed_in_r2scan": {"lattice_angstrom": [[6.377, 5.194, 0.0], [-6.377, 5.194, 0.0], [1.932, 0.387, 36.117]], "species": ["Zn", "Zn", "Au", "Au", "Au", "Au", "Au", "Au", "Au", "Au", "Au", "Au", "Zn", "Zn", "Zn", "Ga", "Ga", "N", "Ga", "N", "Ga", "N", "N", "N", "N", "Ga", "N", "Ga", "Ga", "Ga", "N", "Ga", "Ga", "Ga", "N", "N", "N", "N", "Ga", "N", "N", "N", "N", "Ga", "Ga", "Ga", "Ga", "Ga", "N", "Ga", "N", "Ga", "N", "Ga", "N", "Ga", "N", "Ga", "N", "Ga", "N", "Ga", "N", "Ga", "N", "Ga", "N", "Ga", "N", "Ga", "N", "Ga", "N", "Ga", "N", "Ga", "N", "Ga", "N", "Ga", "N", "Ga", "N", "Ga", "N", "Ga", "N", "Ga", "N", "Ga", "N", "Ga", "N", "Ga", "N", "Ga", "N", "Ga", "N", "Ga", "N", "Ga", "N", "Ga", "N", "Ga", "N", "Ga", "N", "Ga", "N", "Ga", "Ga", "Ga", "Ga", "N", "N", "N", "N", "N", "N", "Ga", "Ga", "N", "N", "Ga", "Ga", "Ga", "Ga", "N", "N", "N", "Ga", "Ga", "N", "N", "N", "N", "Ga", "Ga", "Ga", "N", "Ga", "Zn", "Zn", "Zn", "Zn", "Au", "Au", "Au", "Au", "Au", "Au", "Au", "Au", "Au", "Au", "Au", "Au", "Au", "Zn", "Zn", "Au", "Au", "Zn", "Zn", "Au", "Au", "Au", "Au", "Au", "Au", "Au", "Au", "Au", "Au", "Zn", "Zn", "Au", "Au"], "cartesian_positions_angstrom": [[-2.68, 5.166, -15.081], [1.227, 2.233, -14.792], [-2.646, 7.819, -14.259], [-0.565, 3.917, -14.082], [0.184, 8.116, -14.027], [-3.224, 2.718, -13.983], [2.214, 5.116, -13.853], [4.741, 5.509, -12.721], [-5.268, 5.305, -12.671], [-2.574, 5.5, -12.476], [1.532, 2.822, -12.277], [0.177, 5.832, -12.202], [-1.526, 2.77, -11.947], [-1.534, 7.954, -11.942], [1.629, 7.952, -11.891], [4.782, 5.187, -10.182], [-4.785, 5.19, -10.129], [-1.583, 8.447, -10.061], [1.547, 5.17, -10.056], [1.599, 3.272, -10.064], [-1.584, 5.178, -10.068], [-1.577, 3.249, -10.058], [1.615, 8.449, -10.019], [3.181, 5.844, -9.252], [-0.008, 0.648, -9.228], [-3.19, 7.806, -9.216], [-3.199, 5.85, -9.205], [0.022, 2.598, -9.2], [3.209, 7.794, -9.178], [0.001, 7.807, -9.168], [-0.021, 5.857, -9.128], [3.189, 5.186, -7.374], [-0.004, 10.39, -7.368], [-3.194, 5.192, -7.35], [3.191, 3.238, -7.354], [0.002, 3.231, -7.34], [-3.181, 3.239, -7.337], [0.002, 8.442, -7.33], [-0.005, 5.18, -7.307], [4.778, 5.835, -6.453], [-4.788, 5.836, -6.444], [1.604, 5.836, -6.439], [-1.605, 5.838, -6.427], [1.6, 2.599, -6.436], [-1.596, 7.796, -6.433], [1.597, 7.795, -6.431], [-1.59, 2.596, -6.43], [1.599, 5.193, -4.596], [1.595, 3.239, -4.596], [-1.598, 5.193, -4.59], [-1.593, 3.238, -4.593], [4.782, 5.195, -4.603], [-1.595, 8.435, -4.594], [-4.784, 5.195, -4.6], [1.595, 8.434, -4.594], [0.0, 2.599, -3.682], [0.0, 0.642, -3.682], [-3.188, 2.599, -3.682], [3.188, 5.836, -3.682], [3.188, 2.599, -3.682], [-3.188, 5.836, -3.682], [0.0, 7.792, -3.682], [0.0, 5.836, -3.682], [3.188, 5.196, -1.841], [3.188, 3.239, -1.841], [0.0, 5.196, -1.841], [0.0, 3.239, -1.841], [0.0, 0.002, -1.841], [0.0, 8.433, -1.841], [-3.188, 5.196, -1.841], [-3.188, 3.239, -1.841], [1.594, 2.599, -0.92], [-4.783, 5.836, -0.92], [-1.594, 2.599, -0.92], [4.783, 5.836, -0.92], [-1.594, 7.792, -0.92], [-1.594, 5.836, -0.92], [1.594, 7.792, -0.92], [1.594, 5.836, -0.92], [4.783, 5.196, 0.92], [-1.594, 8.433, 0.92], [1.594, 5.196, 0.92], [1.594, 3.239, 0.92], [-4.783, 5.196, 0.92], [1.594, 8.433, 0.92], [-1.594, 5.196, 0.92], [-1.594, 3.239, 0.92], [3.188, 2.599, 1.841], [-3.188, 5.836, 1.841], [0.0, 2.599, 1.841], [0.0, 0.642, 1.841], [0.0, 7.792, 1.841], [0.0, 5.836, 1.841], [-3.188, 2.599, 1.841], [3.188, 5.836, 1.841], [0.0, 0.002, 3.682], [0.0, 8.433, 3.682], [3.188, 5.196, 3.682], [3.188, 3.239, 3.682], [-3.188, 5.196, 3.682], [-3.188, 3.239, 3.682], [0.0, 5.196, 3.682], [0.0, 3.239, 3.682], [-1.593, 7.793, 4.596], [-1.592, 5.837, 4.595], [1.594, 2.6, 4.593], [-4.783, 5.838, 4.59], [1.596, 7.793, 4.601], [1.596, 5.839, 4.599], [-1.596, 2.6, 4.602], [4.781, 5.839, 4.6], [-4.784, 5.201, 6.425], [-1.585, 5.202, 6.433], [1.599, 5.205, 6.44], [4.779, 5.204, 6.44], [1.597, 3.248, 6.432], [-1.589, 8.44, 6.436], [1.602, 8.438, 6.45], [-1.598, 3.244, 6.453], [-3.188, 5.844, 7.321], [0.001, 0.652, 7.338], [0.008, 2.603, 7.344], [-3.187, 7.799, 7.34], [0.008, 5.842, 7.354], [3.188, 5.845, 7.367], [0.004, 7.793, 7.351], [3.188, 7.792, 7.379], [-3.185, 5.205, 9.152], [0.008, 10.402, 9.179], [3.187, 3.273, 9.178], [0.023, 3.263, 9.194], [0.002, 8.455, 9.192], [0.018, 5.217, 9.211], [3.181, 5.221, 9.225], [-3.186, 3.249, 9.264], [-4.768, 5.856, 10.03], [4.799, 5.86, 10.077], [-1.604, 5.88, 10.013], [-1.557, 2.592, 10.096], [-1.602, 7.812, 10.074], [1.614, 2.594, 10.105], [1.594, 5.86, 10.129], [1.563, 7.804, 10.175], [-4.61, 5.313, 11.893], [-1.773, 5.49, 11.9], [4.908, 5.39, 11.977], [1.572, 5.486, 12.08], [-0.798, 3.194, 12.512], [-1.667, 8.11, 12.586], [1.982, 2.974, 12.57], [1.107, 8.144, 12.672], [3.485, 6.872, 13.497], [0.271, 0.969, 13.792], [-3.141, 4.66, 13.949], [-0.273, 5.613, 13.971], [2.21, 4.808, 14.868], [-1.164, 7.874, 15.302], [-3.857, 7.236, 15.179], [1.611, 7.673, 15.519], [4.864, 5.423, 15.674], [-2.174, 2.765, 15.949], [-5.025, 5.044, 15.961], [-1.945, 5.294, 16.464], [0.285, 3.496, 16.399], [3.437, 3.653, 17.132], [0.408, 6.026, 17.322], [-0.13, 8.919, 17.669], [2.969, 6.228, 17.683], [-4.218, 6.708, 17.954], [-0.598, 1.335, 18.106], [-3.789, 3.816, 18.164], [-1.56, 6.881, 18.893], [1.577, 4.114, 19.114], [-1.196, 3.845, 19.113], [4.338, 4.424, 19.673], [1.22, 6.88, 19.906], [0.614, 9.613, 20.1], [3.832, 7.031, 20.147], [0.692, 1.775, 20.615], [-3.339, 5.401, 20.476]]}}], "notes_on_the_results": {"notes": ["the search could add or remove atoms at the chemical potentials given, as if from a reservoir, and the interface energy includes what that gained; had the two crystals been their only source, with pure elements left over, the same cells would give 1.23 J/m², or less if those elements reacted in turn"]}, "run_times": ["structure search with the learned potential PET-MAD (180 atoms): 1,002 s on 16 vCPUs (AMD EPYC).", "r²SCAN relaxation in our DFT code (180 atoms): 306 s on 16 vCPUs (AMD EPYC).", "r²SCAN single point in our DFT code (180 atoms): 1,644 s on 16 vCPUs (AMD EPYC)."]}